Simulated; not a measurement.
{"material": "amorphous SiO₂/largely crystalline HfO₂ with an oxide layer of 75% Ti and 25% Sr", "family": "dipole layers between amorphous silica and largely crystalline hafnia", "design": {"dopant": "Ti", "codopant": "Sr", "share": 25}, "added_cations_1e14_per_cm2": {"Sr": 1.81, "Ti": 5.44}, "method": "Learned potentials made this structure. NEP89 quenched the two films, and PET-MAD relaxed them, and then, with every mass set to 25 u, melted the middle of the stack at 5000 K, held it at 3200 K for 4.5 ps, cooled it to 1400 K in 9 ps and then to 100 K, and relaxed it. r²SCAN at 500 eV (PAW, Γ point, dipole correction) then relaxed it for up to 12 steps, towards 0.12 eV/Å. Atoms tagged 0 stayed where the potentials put them, and those tagged 2 moved as one body. The undoped stacks' and crystalline oxides' values were calculated beforehand in the DFT code, with the same PAW files. A threshold shift is the vacuum step of a blank, which is the same stack with a layer of HfO₂, less this stack's.", "check_against_measurements": "This method missed its check: for six elements, differences between mean shifts were 0.32 V off, where 0.25 was allowed and predicting no change gives 0.44. That supports a large change's direction, and not its size. The other quantities are unchecked. Measured with Sr alone, in other stacks: the most negative of five caps of unknown dose (Kirsch et al., Applied Physics Letters, 2008), whose shifts were 0.25 to 0.6 V in size (Sivasubramani et al., VLSI Symposium 2007). Measured with Ti alone, in other stacks: about +0.25 V for 1 nm of its oxide (Maeng et al., Applied Physics Letters 96, 082905, 2010).", "limits": "There is no silicon channel, gate metal or fixed charge, and the layer was put at the interface by hand. The potentials have no explicit long-range electrostatics. PET-MAD's energies favour large dipoles more than r²SCAN's do, so it probably exaggerates differences between layers. The slab's free faces can set its gap. The melt's height is fixed by an assumed volume for each oxide, which the added thickness mostly repeats.", "note": "This is one small glass. Its step scatters from glass to glass by 0.6 to 1.2 V, depending on the layer, so only the mean of many is a prediction. A state's shares are as the DFT code divides it among the atoms, and another division would give other shares.", "zero_of_the_shifts": "The blank only adds HfO₂ to HfO₂, which should shift nothing, yet its vacuum step lies 0.26 ± 0.05 V from that of the stack with no layer, for an unknown cause. So the zero of these shifts is unsure by about that much, and those from the blank were mostly more negative than the measured ones.", "threshold_shift_of_all_cells_V": {"mean": -0.443, "standard_error": 0.079, "cells": 128, "mean_from_the_stack_with_no_layer": -0.178}, "r2SCAN": {"vacuum_step_hafnia_less_silica_eV": -1.168, "slab_gap_eV": 2.796, "highest_filled_state_shares": {"O": 0.95, "Si": 0.0, "Hf": 0.05, "Sr": 0.0, "Ti": 0.0}, "lowest_empty_state_shares": {"O": 0.19, "Si": 0.0, "Hf": 0.02, "Sr": 0.0, "Ti": 0.78}, "threshold_shift_V": -0.477, "largest_force_left_eV_per_angstrom": 0.11, "dopants": {"Sr": {"effective_coordination_number": 5.35, "oxygen_bond_angstrom": 2.573, "share_of_its_oxygens_on_Si": 0.79, "share_of_its_oxygens_on_Hf": 0.71}, "Ti": {"effective_coordination_number": 4.32, "oxygen_bond_angstrom": 1.876, "share_of_its_oxygens_on_Si": 0.12, "share_of_its_oxygens_on_Hf": 0.88}}, "Si_O_Si_bridges": 41, "oxygens_on_one_Si": 14, "O_O_bonds": 0}, "structure_from_the_learned_potentials": {"cell_angstrom": [10.5, 10.5, 29.0], "elements": "O O O O O O Si Si Si O O O Si O Si Si Si Si O O O O O Si O O O Si O O Si O O O Si O O O Si O O Si O O O O O Si Si O Si O O O O O Si O O Si O Si O Si Si Si O O Si O O O O Hf Hf O Hf Hf O O Hf O O O Hf O O O O O O O Hf O Hf O O O O O Hf Hf O O O Hf Hf Hf O Hf O Hf O O O Hf O Hf O O O O O Hf O O O O O Hf O O Hf O Hf O O O Hf O O Hf Hf O Sr Sr O O O O Ti O O Ti O Ti O Ti Ti O O O O Ti O O", "tags": "1100110000001101000110000111010110110110110000010000101110000101010101111222211212222121212221212122212221121111211212122121111222121111111122121111111111111111111111", "positions_angstrom": [[1.448, 3.383, 11.408], [3.73, 5.049, 10.568], [2.245, 6.961, 5.99], [9.739, 0.756, 5.204], [0.281, 1.228, 10.801], [4.758, 3.143, 12.342], [4.377, 3.445, 6.772], [8.325, 4.834, 6.552], [2.793, 5.748, 6.919], [3.972, 4.904, 6.14], [1.731, 2.239, 8.842], [9.006, 8.667, 5.532], [4.161, 9.323, 13.991], [8.737, 7.185, 19.444], [6.05, 4.673, 8.78], [7.372, 9.649, 11.58], [5.438, 9.182, 6.608], [8.047, 7.608, 6.329], [8.058, 1.578, 6.975], [3.904, 1.274, 16.967], [4.288, 7.598, 10.736], [2.16, 9.079, 7.741], [0.265, 2.458, 6.78], [9.608, 6.411, 8.563], [4.755, 3.789, 8.332], [7.158, 4.103, 9.861], [5.57, 5.827, 12.249], [10.482, 10.17, 11.093], [3.973, 8.956, 5.933], [8.505, 4.575, 12.07], [6.451, 1.424, 6.852], [6.497, 10.425, 10.497], [3.196, 5.173, 13.12], [10.213, 9.863, 7.411], [8.623, 4.489, 10.47], [9.764, 3.423, 9.924], [1.187, 9.284, 5.333], [5.671, 6.148, 9.245], [7.181, 6.525, 15.715], [9.506, 5.06, 7.665], [9.234, 5.954, 10.059], [4.361, 4.704, 12.074], [5.422, 9.258, 8.251], [1.712, 4.614, 7.391], [3.032, 2.526, 6.658], [6.487, 8.022, 6.202], [5.645, 2.652, 6.14], [4.124, 6.373, 9.658], [9.346, 2.083, 6.114], [3.34, 6.514, 8.231], [2.411, 8.58, 6.205], [6.914, 4.845, 7.399], [5.685, 6.057, 16.285], [8.411, 7.38, 7.938], [0.633, 9.378, 9.873], [8.941, 9.767, 11.216], [0.668, 2.648, 10.15], [0.404, 7.352, 8.334], [8.251, 6.157, 5.615], [1.647, 2.975, 7.413], [6.047, 0.08, 6.049], [5.482, 7.424, 11.875], [5.942, 1.275, 8.385], [8.334, 4.252, 13.656], [10.173, 9.781, 5.79], [5.372, 0.04, 9.29], [8.738, 3.546, 5.631], [4.332, 0.359, 13.504], [0.667, 8.96, 8.355], [7.364, 2.974, 13.792], [2.736, 8.594, 13.828], [7.754, 5.474, 14.573], [1.892, 4.267, 20.162], [1.945, 4.45, 22.264], [8.942, 4.443, 22.27], [0.193, 0.308, 21.972], [0.198, 7.033, 23.365], [7.184, 8.607, 19.554], [5.429, 9.453, 20.221], [7.196, 5.559, 21.985], [0.025, 8.306, 19.688], [7.196, 0.31, 21.979], [5.448, 5.889, 23.796], [0.178, 3.03, 21.781], [3.694, 1.78, 23.365], [1.222, 10.287, 15.805], [1.943, 0.64, 23.782], [0.466, 9.334, 17.999], [5.442, 3.078, 23.749], [3.67, 9.518, 18.027], [1.953, 8.333, 23.728], [3.712, 8.282, 21.777], [0.189, 1.781, 23.364], [7.21, 10.308, 13.094], [3.703, 7.035, 23.364], [8.87, 2.436, 16.305], [8.949, 8.33, 23.742], [0.666, 6.37, 12.793], [1.949, 5.893, 23.788], [1.937, 3.08, 23.731], [5.448, 9.695, 22.26], [9.131, 5.575, 18.22], [8.945, 0.635, 23.79], [3.698, 0.31, 21.97], [5.453, 8.331, 23.74], [5.718, 1.932, 13.94], [3.827, 8.319, 19.651], [5.448, 4.444, 22.273], [9.532, 8.932, 14.264], [2.064, 0.338, 17.67], [1.663, 1.332, 19.302], [1.249, 4.552, 13.086], [5.44, 0.635, 23.788], [8.101, 6.87, 16.981], [9.935, 5.261, 16.421], [7.192, 1.781, 23.372], [6.385, 0.683, 15.608], [8.944, 9.694, 22.263], [1.963, 8.995, 20.133], [8.951, 5.888, 23.794], [3.702, 3.031, 21.784], [4.549, 9.162, 15.571], [3.7, 5.557, 21.98], [0.814, 8.168, 13.565], [1.574, 2.142, 16.67], [5.518, 4.35, 20.033], [0.936, 7.627, 15.525], [8.936, 3.078, 23.748], [7.19, 3.028, 21.787], [1.946, 9.699, 22.257], [8.936, 9.563, 20.132], [0.195, 5.556, 21.979], [5.288, 5.469, 18.29], [9.368, 1.528, 18.903], [0.265, 2.634, 19.71], [8.956, 4.139, 20.04], [0.594, 6.479, 18.848], [4.585, 3.009, 15.09], [0.017, 3.478, 16.055], [3.364, 6.466, 18.819], [0.192, 8.28, 21.779], [7.201, 7.035, 23.371], [8.075, 1.122, 17.498], [7.202, 8.279, 21.782], [2.959, 1.174, 11.657], [3.435, 6.532, 15.275], [0.874, 9.811, 12.366], [7.044, 7.998, 14.966], [1.866, 3.996, 15.003], [5.75, 7.199, 19.098], [5.143, 10.341, 16.873], [8.775, 10.018, 16.353], [3.419, 4.415, 17.412], [7.875, 9.546, 14.741], [6.705, 2.094, 18.668], [1.922, 5.195, 18.7], [0.448, 3.934, 18.154], [7.127, 3.447, 19.714], [3.178, 2.998, 16.23], [5.057, 8.243, 13.191], [3.971, 0.289, 9.937], [6.633, 9.876, 17.941], [9.923, 3.877, 14.015], [0.023, 9.1, 16.189], [7.224, 4.704, 18.239], [6.928, 8.068, 11.516]]}, "structure_after_r2SCAN": {"cell_angstrom": [10.5, 10.5, 29.0], "elements": "O O O O O O Si Si Si O O O Si O Si Si Si Si O O O O O Si O O O Si O O Si O O O Si O O O Si O O Si O O O O O Si Si O Si O O O O O Si O O Si O Si O Si Si Si O O Si O O O O Hf Hf O Hf Hf O O Hf O O O Hf O O O O O O O Hf O Hf O O O O O Hf Hf O O O Hf Hf Hf O Hf O Hf O O O Hf O Hf O O O O O Hf O O O O O Hf O O Hf O Hf O O O Hf O O Hf Hf O Sr Sr O O O O Ti O O Ti O Ti O Ti Ti O O O O Ti O O", "tags": "1100110000001101000110000111010110110110110000010000101110000101010101111222211212222121212221212122212221121111211212122121111222121111111122121111111111111111111111", "positions_angstrom": [[1.397, 3.279, 11.411], [3.679, 4.983, 10.517], [2.245, 6.961, 5.99], [9.739, 0.756, 5.204], [0.134, 1.199, 10.705], [4.71, 3.026, 12.252], [4.377, 3.445, 6.772], [8.325, 4.834, 6.552], [2.793, 5.748, 6.919], [3.972, 4.904, 6.14], [1.731, 2.239, 8.842], [9.006, 8.667, 5.532], [4.069, 9.204, 13.93], [8.616, 7.063, 19.379], [6.05, 4.673, 8.78], [7.28, 9.594, 11.556], [5.438, 9.182, 6.608], [8.047, 7.608, 6.329], [8.058, 1.578, 6.975], [3.812, 1.183, 16.916], [4.224, 7.535, 10.754], [2.16, 9.079, 7.741], [0.265, 2.458, 6.78], [9.608, 6.411, 8.563], [4.755, 3.789, 8.332], [7.148, 4.084, 9.845], [5.524, 5.705, 12.195], [10.374, 10.149, 11.059], [3.973, 8.956, 5.933], [8.473, 4.544, 12.037], [6.451, 1.424, 6.852], [6.39, 10.394, 10.512], [3.15, 5.037, 13.071], [10.213, 9.863, 7.411], [8.608, 4.483, 10.443], [9.758, 3.446, 9.873], [1.187, 9.284, 5.333], [5.655, 6.135, 9.263], [7.076, 6.419, 15.644], [9.506, 5.06, 7.665], [9.211, 5.96, 10.056], [4.304, 4.588, 12.01], [5.422, 9.258, 8.251], [1.712, 4.614, 7.391], [3.032, 2.526, 6.658], [6.487, 8.022, 6.202], [5.645, 2.652, 6.14], [4.095, 6.33, 9.657], [9.346, 2.083, 6.114], [3.34, 6.514, 8.231], [2.411, 8.58, 6.205], [6.914, 4.845, 7.399], [5.579, 5.949, 16.195], [8.411, 7.38, 7.938], [0.609, 9.355, 9.879], [8.845, 9.697, 11.15], [0.624, 2.616, 10.117], [0.404, 7.352, 8.334], [8.251, 6.157, 5.615], [1.647, 2.975, 7.413], [6.047, 0.08, 6.049], [5.42, 7.313, 11.879], [5.942, 1.275, 8.385], [8.263, 4.156, 13.601], [10.173, 9.781, 5.79], [5.322, 0.046, 9.268], [8.738, 3.546, 5.631], [4.287, 0.214, 13.393], [0.667, 8.96, 8.355], [7.296, 2.874, 13.706], [2.626, 8.522, 13.71], [7.665, 5.372, 14.512], [1.763, 4.167, 20.074], [1.808, 4.332, 22.171], [8.806, 4.326, 22.177], [0.057, 0.191, 21.879], [0.062, 6.916, 23.272], [7.048, 8.479, 19.482], [5.296, 9.336, 20.128], [7.06, 5.441, 21.892], [-0.101, 8.199, 19.6], [7.06, 0.192, 21.886], [5.311, 5.772, 23.703], [0.041, 2.912, 21.688], [3.558, 1.663, 23.272], [1.114, 10.193, 15.709], [1.807, 0.523, 23.689], [0.374, 9.228, 17.913], [5.305, 2.96, 23.656], [3.55, 9.414, 17.949], [1.817, 8.216, 23.635], [3.576, 8.165, 21.684], [0.053, 1.664, 23.271], [7.121, 10.261, 13.063], [3.566, 6.918, 23.272], [8.788, 2.3, 16.245], [8.812, 8.213, 23.649], [0.635, 6.284, 12.742], [1.812, 5.776, 23.695], [1.8, 2.962, 23.638], [5.312, 9.577, 22.168], [8.997, 5.466, 18.153], [8.808, 0.518, 23.697], [3.561, 0.192, 21.877], [5.316, 8.214, 23.647], [5.665, 1.798, 13.83], [3.696, 8.209, 19.561], [5.311, 4.327, 22.18], [9.424, 8.856, 14.19], [1.966, 0.238, 17.592], [1.548, 1.228, 19.214], [1.184, 4.467, 13.058], [5.303, 0.517, 23.695], [7.984, 6.758, 16.921], [9.814, 5.135, 16.36], [7.056, 1.664, 23.279], [6.28, 0.578, 15.536], [8.807, 9.577, 22.17], [1.833, 8.897, 20.042], [8.815, 5.77, 23.701], [3.566, 2.913, 21.691], [4.404, 9.068, 15.518], [3.564, 5.44, 21.887], [0.707, 8.104, 13.477], [1.496, 2.027, 16.571], [5.391, 4.253, 19.942], [0.837, 7.544, 15.419], [8.799, 2.961, 23.655], [7.054, 2.91, 21.694], [1.81, 9.581, 22.164], [8.803, 9.447, 20.023], [0.058, 5.438, 21.886], [5.157, 5.356, 18.199], [9.268, 1.409, 18.836], [0.159, 2.526, 19.63], [8.829, 4.03, 19.944], [0.468, 6.368, 18.758], [4.484, 2.837, 14.98], [-0.076, 3.364, 15.988], [3.23, 6.358, 18.724], [0.056, 8.163, 21.686], [7.064, 6.917, 23.278], [7.972, 1.009, 17.445], [7.066, 8.162, 21.689], [2.841, 1.047, 11.617], [3.33, 6.434, 15.193], [0.738, 9.831, 12.361], [6.957, 7.898, 14.911], [1.785, 3.938, 14.965], [5.613, 7.09, 18.989], [5.036, 10.25, 16.812], [8.667, 9.897, 16.31], [3.348, 4.309, 17.325], [7.776, 9.457, 14.706], [6.585, 1.984, 18.577], [1.795, 5.088, 18.607], [0.362, 3.802, 18.064], [6.996, 3.344, 19.617], [3.097, 2.89, 16.146], [4.963, 8.046, 13.234], [3.892, 0.302, 9.842], [6.523, 9.775, 17.866], [9.847, 3.768, 13.959], [-0.074, 9.006, 16.114], [7.088, 4.578, 18.141], [6.842, 8.014, 11.527]]}, "run_times": ["melt and quench of 2 cells with the learned potential PET-MAD, 64 runs (166 atoms): 2,059 to 6,243 s each on 4 vCPUs (AMD EPYC, Intel Xeon).", "r²SCAN relaxation, 128 runs (166 atoms): 95 to 902 s each on 16 vCPUs (AMD EPYC, Intel Xeon).", "HSE06 single point, 4 runs (166 atoms): 474 to 616 s each on 16 vCPUs (AMD EPYC)."]}